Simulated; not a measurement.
{"formula": "Ba2Fe2O5", "space_group": "C2/c", "property": "refractive index and optical absorption", "method": {"name": "r²SCAN+U by independent particles, moved to HSE06's gap, without excitons, local fields, phonons or spin–orbit coupling", "program": "dft", "known_error": "We have no test on magnets, and in our tests on 54 other crystals with direct gaps over 1.2 eV, it missed the refractive index measured below the gap by 3% on average."}, "notes": ["In a magnet one shift for all transitions is crude, and those within an ion's own shell, which colour many such crystals, are missing.", "The onsets share the error of HSE06's gap. In our tests on 44 magnetic insulators of 3d metals, HSE06 missed the measured gap, mostly an edge of absorption, by 0.7 eV on average, and was usually too wide.", "Coordinates of k are in the reciprocal axes of the conventional cell.", "The remaining notes are on the crystal's structure and ground state.", "In our tests on oxides, the gap in r²SCAN with a U missed measured ones by 0.5 eV on average, and was about as often too wide as too narrow.", "r²SCAN+U can choose the wrong magnetic order, or give one to a crystal that really has none."], "caution": "The crystal's structure or ground state is in some doubt; see the notes after the results.", "values": {"refractive_index_at_long_wavelengths": 1.97, "electronic_permittivity": 3.89, "refractive_index_at_589_nm": 2.03, "refractive_index_at_589_nm_by_polarisation": {"at 42° from c": 1.97, "along b": 2.04, "at 41° from a": 2.08}, "birefringence_at_long_wavelengths": 0.096, "birefringence_at_589_nm": 0.106, "abbe_number": 23, "onset_of_direct_absorption_at_1_per_μm_eV": 4.44, "onset_above_band_gap_eV": 0.07, "onset_of_direct_absorption_at_10_per_μm_eV": 4.53, "direct_absorption_at_589_nm_per_μm": 0, "efficiency_of_an_ideal_solar_cell_0.5_μm_thick_by_direct_absorption_percent": 0.0}, "structure": {"cell": {"a": 8.567, "b": 8.28, "c": 8.239, "beta": 91.08}, "sites": [["Ba", "8f", 0.2357, 0.4654, 0.7002], ["Fe", "8f", 0.0294, 0.2233, 0.975], ["O", "4a", 0, 0, 0], ["O", "4c", 0.25, 0.25, 0], ["O", "4e", 0, 0.7414, 0.25], ["O", "8f", 0.106, 0.347, 0.4147]], "relaxed_in": "r²SCAN+U (U = 2.5 eV on Fe)", "starting_structure": "a calculated one from the Open Quantum Materials Database"}, "ground_state": {"method": "r²SCAN+U", "program": "dft", "energy_above_hull_meV_per_atom": 21, "magnetic_order": "antiferromagnetic"}, "notes_on_the_results": {"notes": ["Every transition is moved up by 1.14 eV, which makes the least direct gap 4.44 eV, as in HSE06. The band gap in HSE06 is 4.38 eV, and without phonons nothing is absorbed between the two.", "The transition across r²SCAN+U's least direct gap, at a point near k = (0.56, 0.04, −0.48), is weak: its Kane energy 2|p|²/m is 0.01 eV, as a mean over polarisations. No transition at that point up to 3.0 eV higher has a mean Kane energy of 1 eV. But absorption is strong just above that gap, so the transition across the least direct gap doesn't describe the edge.", "The polarisations' onsets lie close together: their spread, from where one reaches 1 per μm to where all do, is 0.02 eV.", "Up to 11 eV, the mean ε₂, smoothed by 0.1 eV, has peaks of 4.9 at 5.3 eV, 4.6 at 5.8 eV, 3.6 at 6.8 eV and 3.8 at 9.8 eV.", "The remaining notes are on the crystal's structure and ground state.", "The crystal lies 21 meV per atom above another structure of this formula, one from the Materials Project in space group P2_1/c."]}, "run_times": {"this_property": ["HSE06 single point with band energies (18 atoms, 30 k-points, bands at 6 k-points, spin-polarised): 48 s on 16 vCPUs (AMD EPYC).", "r²SCAN+U single point with independent-particle optics (18 atoms, 150 k-points, 75-point k-mesh for the optics, 182 bands, k·p interpolation between the k-points, spin-polarised): 83 s on 16 vCPUs (AMD EPYC).", "r²SCAN+U single point with independent-particle optics (18 atoms, 150 k-points, 1 k-point for the optics, 71 empty bands, spin-polarised): 53 s on 16 vCPUs (AMD EPYC).", "Together these used 49 vCPU-minutes."]}}